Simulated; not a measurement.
{"formula": "Eu(OH)F", "space_group": "C2/m", "property": "refractive index and optical absorption", "method": {"name": "r²SCAN by independent particles, moved to HSE06's gap, without excitons, local fields, phonons or spin–orbit coupling", "program": "dft", "known_error": "We have no test on magnets, and in our tests on 54 other crystals with direct gaps over 1.2 eV, it missed the refractive index measured below the gap by 3% on average."}, "notes": ["The onsets share the error of HSE06's gap. In our tests on three rock-salt chalcogenides of divalent europium, HSE06's gap was 1 to 1.5 eV narrower than the measured one, and we have no test on its other compounds.", "The remaining notes are on the crystal's structure and ground state.", "r²SCAN can make the volume of a compound of divalent Eu 5% too small.", "r²SCAN puts europium's filled 4f states too high, so the real gap may be much wider than r²SCAN's.", "r²SCAN can choose the wrong magnetic order, or give one to a crystal that really has none."], "caution": "Some of these results are doubtful; see the notes after them.", "structure": {"cell": {"a": 8.681, "b": 3.972, "c": 6.653, "beta": 104.7}, "sites": [["Eu", "4i", 0.189, 0, 0.2349], ["O", "4i", 0.3732, 0, 0.5949], ["H", "4i", 0.4874, 0, 0.6215], ["F", "4i", 0.1229, 0, 0.8539]], "relaxed_in": "r²SCAN", "starting_structure": "a calculated one from the Open Quantum Materials Database"}, "values": {"refractive_index_at_long_wavelengths": 1.84, "electronic_permittivity": 3.37, "refractive_index_at_589_nm": 2.15, "refractive_index_at_589_nm_by_polarisation": {"at 33° from a": 2.01, "at 48° from c": 2.21, "along b": 2.21}, "birefringence_at_long_wavelengths": 0.092, "birefringence_at_589_nm": 0.21, "abbe_number": null, "onset_of_direct_absorption_at_1_per_μm_eV": 2.01, "onset_above_band_gap_eV": 0.17, "onset_of_direct_absorption_at_10_per_μm_eV": 2.39, "direct_absorption_at_589_nm_per_μm": 2.2, "efficiency_of_an_ideal_solar_cell_0.5_μm_thick_by_direct_absorption_percent": 20.6}, "ground_state": {"method": "r²SCAN", "program": "dft", "energy_above_hull_meV_per_atom": 94, "magnetic_order": "ferromagnetic"}, "notes_on_the_results": {"notes": ["Every transition is moved up by 1.70 eV, which makes the least direct gap 1.92 eV, as in HSE06. The band gap in HSE06 is 1.84 eV, and without phonons nothing is absorbed between the two.", "The transition across r²SCAN's least direct gap, at Γ, is forbidden or nearly so: its Kane energy 2|p|²/m is under 0.01 eV. No transition at that point up to 3.0 eV higher has a mean Kane energy of 1 eV.", "Some polarisation reaches 1 per μm at 1.95 eV, and at 2.05 eV all of them do, a spread of 0.09 eV. The first polarisation lies at 6° from c and the last along b, 90° apart.", "Up to 9 eV, the mean ε₂, smoothed by 0.1 eV, has peaks of 4.0 at 3.0 eV and 1.5 at 4.2 eV.", "Light of 589 nm lies above the direct gap, so the index there is the real part of a complex one, which we haven't tested and which can change fast with the wavelength. The mean index doesn't rise from 656 nm to 486, where it is 2.05 and 1.98, so it has no Abbe number.", "Sunlight (AM1.5G) offers 18.5 mA/cm² above the band gap of 1.84 eV, of which a film 500 nm thick on a mirror, with no reflection at its front, absorbs 14.5 by direct transitions. With only the radiative loss of a perfect absorber with that gap, a film's efficiency would be 20.6%. That is as uncertain as the absorption near the edge.", "The shift exceeds the gap that it corrects, so the strength of the absorption near the edge is uncertain. Where that absorption is strong, the index is uncertain too, even at long wavelengths. In a magnet one shift for all transitions is crude, and those within an ion's own shell, which colour many such crystals, are missing. r²SCAN misplaces the f levels of Eu, so the transitions from or to them are unreliable.", "The remaining notes are on the crystal's structure and ground state.", "Another structure of this formula, one from OQMD in space group P6_3mc, lies 18 meV per atom below the crystal.", "Going by its formulas, the lowest mixture of competing phases holds more trivalent Eu than the crystal does. r²SCAN binds that ion too weakly, and so puts the crystal too low against that mixture."]}, "run_times": {"this_property": ["HSE06 single point with band energies (8 atoms, 72 k-points, bands at 3 k-points, spin-polarised): 22 s on 16 vCPUs (Intel Xeon).", "r²SCAN single point with independent-particle optics (8 atoms, 480 k-points, 240-point k-mesh for the optics, 87 bands, k·p interpolation between the k-points, spin-polarised): 38 s on 16 vCPUs (Intel Xeon).", "r²SCAN single point with independent-particle optics (8 atoms, 480 k-points, 1 k-point for the optics, 34 empty bands, spin-polarised): 47 s on 16 vCPUs (Intel Xeon).", "Together these used 29 vCPU-minutes."]}}